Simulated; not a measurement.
{"formula": "Y2Sc2CBi2", "space_group": "I4/mmm", "property": "plasma frequency and Fermi velocity", "method": {"name": "r²SCAN", "program": "The DFT code and BoltzTraP2 26.3.1", "known_error": "In our tests on 28 metals, its plasma frequencies missed the measured ones by 13% in the median and were mostly too high, most of all in the magnets Fe and FeSn, at 1.7 and 2.6 times the measured."}, "notes": ["BoltzTraP2 interpolated the bands from 117 irreducible k-points. The sums over the Fermi surface are at 300 K, without spin–orbit coupling. The plasma frequency is Drude's, unscreened. All electrons are taken to have one mean free path λ, which isn't calculated. Correlations that make electrons heavier are left out.", "These are the figures of the magnetic order that is given, and can change much with that order."], "caution": "The crystal's structure or ground state is in some doubt; see the notes after the results.", "structure": {"cell": {"a": 4.549, "c": 15.95}, "sites": [["Y", "4e", 0, 0, 0.1574], ["Sc", "4c", 0, 0.5, 0], ["C", "2a", 0, 0, 0], ["Bi", "4e", 0, 0, 0.3602]], "relaxed_in": "r²SCAN", "starting_structure": "a calculated one from the Alexandria database"}, "values": {"plasma_frequency_eV": 2.66, "rms_fermi_velocity_1e5_m_per_s": 3.51, "resistivity_times_mean_free_path_1e-16_ohm_m2": 26.7, "lowest_plasma_frequency_eV": 2.51, "highest_plasma_frequency_eV": 2.74, "resistivity_times_mean_free_path_along_best_axis_1e-16_ohm_m2": 26.5, "resistivity_times_mean_free_path_along_worst_axis_1e-16_ohm_m2": 27.2, "spin_polarisation_of_current_percent": 36}, "ground_state": {"method": "r²SCAN", "program": "dft", "energy_above_hull_meV_per_atom": 0, "magnetic_order": "ferromagnetic"}, "notes_on_the_results": {"notes": ["The plasma frequency is 2.74 eV in the ab plane and 2.51 along c, with a root mean square of 2.66.", "The resistivity times λ is 26.5 × 10⁻¹⁶ Ω m² in the ab plane and 27.2 along c, with a harmonic mean of 26.7.", "The mean plasma frequency is 2.20 eV for the majority spin and 1.50 eV for the minority spin, which add in squares. In these sums the two spins have 0.31 and 0.21 states per eV and atom, with root-mean-square velocities of 3.75 and 3.13 × 10⁵ m/s. With one relaxation time, the current's spin polarisation is 36%, in favour of the majority spin.", "The remaining notes are on the crystal's structure and ground state.", "DFT often gives a metal weak moments that the real one lacks, so this one's may not be real."]}, "run_times": {"this_property": ["r²SCAN single point with band energies, 3 runs (7 atoms, 512 k-points, spin-polarised): from 12 s (bands at 48 k-points) to 20 s (bands at 320 k-points) on 16 vCPUs (AMD EPYC), summing to 49 s.", "BoltzTraP2, band interpolation and Boltzmann transport, 2 runs (7 atoms, 14 bands): 5 s (48 irreducible k-points) and 5 s (117 irreducible k-points) on 4 vCPUs (AMD EPYC).", "Together these used 14 vCPU-minutes."]}}